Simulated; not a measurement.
{"formula": "Tl2Ag2PuSe4", "space_group": "C2/m", "property": "magnetic ground state among collinear orders", "method": {"name": "r²SCAN+rVV10", "program": "dft", "known_error": "On compounds of Ce, Yb and the actinides in our tests, it told rightly whether a magnet has a net moment or is an antiferromagnet in 29 of 41, and gave moments to 30 of 43 that have no magnetic order."}, "notes": ["The moments are spins alone, and a site's is that within a sphere whose radius is about 0.4 of its atom's shortest bond.", "A label such as Se1 counts that element's sites, in the structure's order.", "The values with spin–orbit coupling rest on a further run, with no atom moved and the spins started along c. All the others leave it out. A small change in an actinide's spin doesn't show that the coupling matters little.", "A partly filled 5f shell has several states in r²SCAN, and a calculation can end in one that is up to 0.1 eV per atom above the lowest, with another gap and another ranking of the magnetic orders.", "The moments on plutonium are the spins alone, without the orbital moment, which opposes the spin and is usually as large or larger. The real moments on plutonium, and their order, may be quite different, or they may vanish. With five 5f electrons plutonium's real moment is about 1 μB at most, and with six it is zero, so a larger spin here doesn't mean a larger real moment.", "The fillings of the 5f orbitals in these states weren't compared, so some of the difference between them may not be a coupling of the spins.", "r²SCAN puts the filled 5f levels of plutonium too high and the empty ones too low, so the real gap may be much wider than r²SCAN's.", "The ground state's band edges weren't searched for again with spin–orbit coupling, so its gap with that may be too wide. The ground state's two gaps alone don't show whether spin–orbit coupling has inverted the bands.", "With spin–orbit coupling a gap in r²SCAN+rVV10 is usually too narrow, unless the bands are inverted, so it needn't be nearer the real one than the gap without."], "caution": "Some of these results are doubtful; see the notes after them.", "structure": {"cell": {"a": 15.292, "b": 4.209, "c": 7.825, "beta": 111.23}, "sites": [["Tl", "4i", 0.1348, 0, 0.5733], ["Ag", "4i", 0.3182, 0, 0.0184], ["Pu", "2a", 0, 0, 0], ["Se", "4i", 0.1966, 0, 0.2061], ["Se", "4i", 0.4928, 0, 0.243]], "relaxed_in": "r²SCAN+rVV10", "starting_structure": "a calculated one from the Alexandria database"}, "values": {"magnetic_order": "antiferromagnetic", "kind_of_order_is_decided_in_this_method": true, "net_moment_μB_per_formula_unit": 0.0, "site_moments_μB": {"Pu": [4.36, -4.36], "Se1": [0.08, -0.08]}, "with_spin_orbit": {"sizes_of_spin_moments_μB": {"Pu": 4.09}}, "without_it_on_the_same_k_points": {"sizes_of_spin_moments_μB": {"Pu": 4.36}}, "list_of_orders": [{"order": "spins opposed in none of the Pu–Pu pairs at 4.23 Å, all at 7.80 Å and none at 7.86 Å", "energy_meV_per_magnetic_atom": -6.6}, {"order": "spins opposed in none of the Pu–Pu pairs at 4.23 Å, all at 7.80 Å and half at 7.86 Å", "energy_meV_per_magnetic_atom": -6.2}, {"order": "the ground state's order (spins opposed in all of the Pu–Pu pairs at 4.23 Å, half at 7.80 Å and all at 7.86 Å)", "energy_meV_per_magnetic_atom": -5.5}, {"order": "spins opposed in none of the Pu–Pu pairs at 4.23 Å, all at 7.80 Å and all at 7.86 Å", "energy_meV_per_magnetic_atom": -5.3}, {"order": "parallel spins", "energy_meV_per_magnetic_atom": 0}]}, "ground_state": {"method": "r²SCAN+rVV10", "program": "dft", "energy_above_hull_meV_per_atom": 0}, "notes_on_the_results": {"notes": ["By their coarse meshes of k-points, the list's energies can be several meV off.", "Spins are opposed in all of the Pu–Pu pairs at 4.21 Å. The spins form alternating (1 1 −1) layers, 3.7 Å apart.", "This is the lowest state found from eight collinear starts. The list's distances and energies, per Pu, are from rougher runs with fewer k-points, on the structure relaxed from parallel spins. With the two compared states relaxed and with the full k-points, this state lies 29 meV per Pu below parallel spins. The order that is lowest in the list has no final run to set against this one, so the pattern of the opposed spins is in doubt. The list leaves out further states, from −3.8 up.", "This order ends lower than in the list, after a relaxation that strains the crystal by up to 1.9% and shifts atoms by up to 0.05 Å."]}}